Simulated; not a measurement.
{"formula": "BaSc2Si3O10", "space_group": "P2_1/m", "property": "lattice thermal conductivity", "of": {"temperature_K": 600}, "method": {"name": "the phonons' Boltzmann equation with three-phonon, four-phonon and isotope scattering, and wave-like tunnelling between branches, on forces from r²SCAN", "program": "The DFT code, phono3py 4.13 and FourPhonon 1.3, with our own scripts for the force constants", "known_error": "In our test of r²SCAN near 300 K on 44 crystals that are bonded in three dimensions, it lay typically 13% above single crystals' measured values and 50% above polycrystals', and one in ten was off by a factor of 2."}, "notes": ["The conductivity is a mean over directions, for the perfect lattice as it is at 0 K, whether or not that survives to this temperature.", "The force constants were fitted to the forces in 70 randomly displaced supercells, with Born charges found by perturbation theory with r²SCAN.", "The strongest bonds set the cubic forces' share, which says little of a loosely held atom.", "The carriers' medians are weighted by the heat that each mode carries, and that of the free path needn't be the product of the other two. These medians follow whichever modes still carry the heat, so more scattering can raise them.", "Branches are counted from the lowest at each wavevector.", "The phonons' mesh has 147 wavevectors, and a listed mode's share of the heat is that of all its equivalent wavevectors together. The modes nearest Γ also stand for the longer waves that the mesh misses, so their shares, and those of the lowest frequencies, depend on the mesh.", "Tunnelling between branches is in the conductivity, and is left out of the shares of the heat and of the medians.", "The grains' walls are taken to scatter every phonon. The values by axis within one grain have the bulk crystal's tunnelling.", "An element's sites are numbered in the order in which the structure lists them.", "Wavevectors q are in the reciprocal axes of the conventional cell.", "The remaining notes are on the crystal's structure and ground state.", "The gap in r²SCAN is typically 20 to 30% too narrow, by our tests."], "structure": {"cell": {"a": 5.281, "b": 11.948, "c": 6.602, "beta": 107.19}, "sites": [["Ba", "2e", 0.2396, 0.25, 0.4758], ["Sc", "4f", 0.1518, 0.6018, 0.1777], ["Si", "2e", 0.427, 0.25, 0.0121], ["Si", "4f", 0.3028, 0.5537, 0.7104], ["O", "2e", 0.1238, 0.25, 0.8614], ["O", "2e", 0.6539, 0.25, 0.8928], ["O", "4f", 0.102, 0.5424, 0.8577], ["O", "4f", 0.1482, 0.6116, 0.4865], ["O", "4f", 0.4566, 0.0608, 0.6989], ["O", "4f", 0.4587, 0.1424, 0.1686]], "relaxed_in": "r²SCAN", "starting_structure": "a measured one from the Crystallography Open Database"}, "values": {"conductivity_W_per_m_K": 2.5, "conductivity_by_axis_W_per_m_K": {"a": 2.5, "b": 2.3, "c": 2.7}, "isotopically_pure_conductivity_W_per_m_K": 2.5, "conductivity_in_100_nm_grains_W_per_m_K": 2.1, "conductivity_by_axis_within_one_100_nm_grain_W_per_m_K": {"a": 2.1, "b": 2.1, "c": 2.2}, "frequency_below_which_heat_is_carried_in_100_nm_grains_cm-1": {"50%": 74, "90%": 414}, "percent_of_heat_by_the_lowest_three_branches_in_100_nm_grains": 52, "lattice_thermal_diffusivity_mm2_per_s": 0.84, "isochoric_heat_capacity_MJ_per_m3_K": 2.93, "heat_carriers": {"median_free_path_nm": 15, "median_speed_km_per_s": 2.9, "median_lifetime_ps": 4.7, "percent_of_heat_capacity_that_carries_half_the_heat": 0.5}, "frequency_below_which_heat_is_carried_cm-1": {"50%": 58, "90%": 365}, "percent_of_heat_by_frequency_cm-1": {"0 to 100": 67, "100 to 200": 14, "200 to 300": 6, "300 to 400": 4, "400 to 500": 3, "500 to 600": 2, "over 600": 3}, "percent_of_heat_by_branch": {"1": 26, "2": 23, "3": 12, "4": 3, "5": 3, "6": 1, "7 to 96": 32}, "modes_that_carry_the_most_heat": [{"branch": 1, "at": "q = (1/7, 0, 0)", "equivalent_wavevectors": 2, "frequency_cm-1": 38, "speed_km_per_s": 3.9, "lifetime_ps": 24, "percent_of_heat": 5.6}, {"branch": 2, "at": "q = (0, 0, 1/7)", "equivalent_wavevectors": 2, "frequency_cm-1": 30, "speed_km_per_s": 3.9, "lifetime_ps": 30, "percent_of_heat": 5.4}, {"branch": 3, "at": "q = (0, 0, 1/7)", "equivalent_wavevectors": 2, "frequency_cm-1": 56, "speed_km_per_s": 6.7, "lifetime_ps": 8.7, "percent_of_heat": 4.7}, {"branch": 1, "at": "q = (0, 0, 1/7)", "equivalent_wavevectors": 2, "frequency_cm-1": 25, "speed_km_per_s": 3.4, "lifetime_ps": 24, "percent_of_heat": 3.2}, {"branch": 2, "at": "q = (1/7, 1/3, 0)", "equivalent_wavevectors": 4, "frequency_cm-1": 47, "speed_km_per_s": 3.5, "lifetime_ps": 8.8, "percent_of_heat": 2.8}, {"branch": 1, "at": "q = (0, 1/3, 1/7)", "equivalent_wavevectors": 4, "frequency_cm-1": 44, "speed_km_per_s": 3.6, "lifetime_ps": 8.1, "percent_of_heat": 2.8}, {"branch": 2, "at": "q = (0, 1/3, 1/7)", "equivalent_wavevectors": 4, "frequency_cm-1": 49, "speed_km_per_s": 4.0, "lifetime_ps": 6.0, "percent_of_heat": 2.6}, {"branch": 1, "at": "q = (0, 1/3, 0)", "equivalent_wavevectors": 2, "frequency_cm-1": 29, "speed_km_per_s": 3.3, "lifetime_ps": 12, "percent_of_heat": 2.3}], "heat_capacity_weighted_anharmonic_linewidth_percent_of_frequency": 3.4, "cubic_forces_at_classical_thermal_displacements_percent_of_harmonic": 19, "four_phonon_percent_of_heat_carrying_phonons_scattering": 11, "tunnelling_percent_of_conductivity": 30}, "ground_state": {"method": "r²SCAN", "program": "dft", "energy_above_hull_meV_per_atom": 0, "magnetic_order": "none"}, "notes_on_the_results": {"notes": ["The conductivity would be 10% higher without four-phonon scattering, and unchanged in the relaxation-time approximation.", "Our own correction for the longest sound waves, which phono3py's mesh samples poorly, gives 13% of the conductivity.", "Tunnelling isn't calculated again for the mean values without four-phonon scattering, with one isotope of each element and in grains, but is held at 0.74 W/(m K).", "By the fitted force constants, the lowest optical mode at Γ is 81 cm⁻¹, with 92% of its kinetic energy on Ba; and the lowest mode of the waves that double the cell, at q = (0, 1/2, 0), is 45 cm⁻¹, moving the atoms mostly along c, with 33% of its kinetic energy on O, 31% on Ba, 18% on Sc and 17% on Si (11% on Si2).", "A separate calculation of its harmonic spectrum, by frozen waves, found no imaginary mode at its own wavevectors."]}, "run_times": {"this_property": ["Drawing of randomly displaced supercells: 4 s on 4 vCPUs (Intel Xeon).", "r²SCAN single point, 70 runs: from 9 s (96 atoms, 3 k-points) to 42 s (160 atoms, 6 k-points) on 16 vCPUs (AMD EPYC), summing to 20 min.", "r²SCAN single point, 4 runs (96 atoms, 2 k-points): 24 to 28 s each on 4 vCPUs (AMD EPYC), summing to 1.7 min.", "r²SCAN DFPT permittivity and Born charges with their ground state (32 atoms, 24 k-points, further k-points of its own for the field's response): 26 s on 16 vCPUs (AMD EPYC).", "phono3py and FourPhonon, phonon Boltzmann transport with three-phonon scattering and randomly sampled four-phonon processes, after a fit of force constants to given forces (32 atoms, 147 three-phonon q-points): 15 min on 16 vCPUs (AMD EPYC).", "Together these used 9.5 vCPU-hours."]}}